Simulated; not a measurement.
{"formula": "K4Ni3O6", "space_group": "P1", "property": "band gap", "method": {"name": "HSE06, without phonons or spin–orbit coupling", "program": "dft", "known_error": "In our tests on 44 magnetic insulators of 3d metals, HSE06 missed the measured gap, mostly an edge of absorption, by 0.7 eV on average, and was usually too wide."}, "notes": ["Whether the gap is direct is judged in the zone of the magnetic cell, which is twice as large as the crystal's primitive cell and folds its bands.", "The remaining notes are on the crystal's structure and ground state.", "r²SCAN+U can choose the wrong magnetic order, or give one to a crystal that really has none.", "With a U, an order of the d orbitals can distort a crystal far more than it really does."], "values": {"band_gap_eV": 2.1, "gap_type": "indirect", "least_direct_gap_eV": 2.15, "sizes_of_the_largest_moments_within_atomic_spheres_μB": {"Ni": 0.8, "O": 0.14}}, "structure": {"cell": {"a": 5.387, "b": 5.428, "c": 7.769, "alpha": 89.03, "beta": 88.28, "gamma": 68.44}, "sites": [["K", "1a", 0, 0, 0], ["K", "1a", 0.0225, 0.0316, 0.5078], ["K", "1a", 0.6586, 0.672, 0.2611], ["K", "1a", 0.6993, 0.7037, 0.7784], ["Ni", "1a", 0.3012, 0.3093, 0.223], ["Ni", "1a", 0.3516, 0.3512, 0.8925], ["Ni", "1a", 0.375, 0.3902, 0.5608], ["O", "1a", 0.0801, 0.4804, 0.0439], ["O", "1a", 0.1285, 0.5504, 0.3958], ["O", "1a", 0.2178, 0.6254, 0.7295], ["O", "1a", 0.48, 0.0749, 0.0479], ["O", "1a", 0.5269, 0.1497, 0.4003], ["O", "1a", 0.6168, 0.2207, 0.7354]], "relaxed_in": "r²SCAN+U (U = 2.4 eV on Ni)", "starting_structure": "a calculated one from the Materials Project"}, "ground_state": {"method": "r²SCAN+U", "program": "dft", "energy_above_hull_meV_per_atom": 1, "band_gap_eV": 0.86, "magnetic_order": "antiferromagnetic"}, "notes_on_the_results": {"notes": ["The remaining notes are on the crystal's structure and ground state.", "The crystal's relaxation began in space group C2/m with 13 atoms in the primitive cell, and didn't keep that symmetry."]}, "run_times": {"this_property": ["HSE06 single point with band energies (26 atoms, 24 k-points, bands at 4 k-points, spin-polarised): 3.5 min on 16 vCPUs (Intel Xeon)."]}}